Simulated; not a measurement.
{"formula": "MgCd4O5", "space_group": "I-4", "property": "surface energy and band edges", "of": {"face": "(2 1 1)", "terminations": ["O, with MgCd4 at 1.97 Å beneath it as cut", "4 O, with MgCd4 at 0.67 Å beneath it as cut"]}, "method": {"name": "r²SCAN on a slab", "program": "dft"}, "notes": ["The cut parts a slightly buckled plane of atoms, and a face that ends in the whole plane can have very different values.", "The cut breaks 13.1 Cd–O (2.19 to 2.20 Å) bonds per nm², for the two new faces together.", "The slab's two sides differ, so its energy and stress are their means, and any pair of numbers is in the order of the terminations.", "The slab is bare and stoichiometric. A learned potential (PET-OMat) chose its cut.", "The remaining notes are on the crystal's structure and ground state.", "Another structure of this formula, one from Alexandria in space group I4/m, lies 56 meV per atom below the crystal.", "The gap of an oxide of Zn, Cd, In or tetravalent Sn in r²SCAN is often half the real one."], "caution": "Some of these results are doubtful; see the notes after them.", "values": {"mean_surface_energy_J_per_m2": null, "ionisation_energy_eV": null, "electron_affinity_eV": null}, "structure": {"cell": {"a": 7.83, "c": 4.981}, "sites": [["Mg", "2a", 0, 0, 0], ["Cd", "8g", 0.1029, 0.2948, 0.5019], ["O", "2c", 0, 0.5, 0.25], ["O", "8g", 0.0898, 0.8146, 0.7725]], "relaxed_in": "r²SCAN", "starting_structure": "a calculated one, made by putting other elements into a structure from the Materials Project or the Crystallography Open Database and relaxing it with the learned potential PET-OMat", "slab": {"atoms": 60, "thickness_A": 17.2, "surface_cell": {"a": 6.07, "b": 9.28, "gamma": 71.1}}}, "ground_state": {"method": "r²SCAN", "program": "dft", "energy_above_hull_meV_per_atom": 102, "magnetic_order": "none"}, "notes_on_the_results": {"notes": ["As cut, the slab seems to have an electric field inside, from a polar cut or from charge that passes between its sides, and it wasn't relaxed. Another termination of this face needn't have one. Such a field tilts a slab's levels, and makes its energy depend on its thickness. So its figures are unreliable, and none is given as a value."], "on_the_method": {"known_error": "None applies, since it gives no value."}}, "run_times": {"this_property": ["The learned potential PET-OMat, first guess at the structure, which DFT may not use (10 atoms): 17 s on 4 vCPUs (AMD EPYC).", "The learned potential PET-OMat, screening and relaxations of candidate slabs, 4 runs (at most 128 atoms): from 66 s (1 face) to 14 min (15 faces) on 16 vCPUs (AMD EPYC), summing to 18 min.", "r²SCAN relaxation in a fixed cell, 3 runs (10 k-points, cell with vacuum): from 36 s (60 atoms, 4 steps) to 2.8 min (90 atoms, 5 steps) on 16 vCPUs, summing to 4.8 min.", "r²SCAN relaxation in a fixed cell (60 atoms, 10 k-points, cell with vacuum, 5 steps): 99 s on 4 vCPUs (Intel Xeon 6975P-C).", "r²SCAN single point, 7 runs: from 37 s (10 atoms, 200 k-points) to 5.2 min (60 atoms, 18 k-points, cell with vacuum) on 4 vCPUs, summing to 11 min.", "r²SCAN single point, 13 runs: from 21 s (60 atoms, 4 k-points, cell with vacuum) to 8.2 min (100 atoms, 42 k-points, cell with vacuum) on 16 vCPUs (Intel Xeon), summing to 31 min.", "r²SCAN single point with band energies, 2 runs (bands at 18 k-points, cell with vacuum): 2.8 min (90 atoms, 12 k-points) and 3.0 min (80 atoms, 18 k-points) on 16 vCPUs (Intel Xeon).", "r²SCAN single point with band energies (10 atoms, 6×6×6 k-mesh, bands at 1 k-point): 15 s on 4 vCPUs (Intel Xeon).", "HSE06 single point, 3 runs: from 36 s (10 atoms, 6×6×6 k-mesh) to 4.7 min (60 atoms, 8 k-points, cell with vacuum) on 16 vCPUs (Intel Xeon), summing to 9.0 min.", "Together these used 19 vCPU-hours.", "These runs were for 5 cuts of its faces together."]}}